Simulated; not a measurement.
{"what": "Modifying a surface, as before an etch: added HF, on β-Si₃N₄(10-10) with 4.5 NH₂ and 4.5 NH per nm²", "coverage": "6 HF molecules in the cell, which is 4.5 per nm², or 1 for each (1×1) cell of the unreconstructed face", "series": "The coverage changes, through 1, 2, 4, 6 and 8 in the cell.", "method": "Plane-wave PAW DFT in our DFT code, with a smooth cutoff centred on 570 eV, a Γ-centred 2×2 mesh, a dipole correction, and Gaussian smearing of 0.02 eV, extrapolated to zero. Slabs and gases were relaxed in r²SCAN+rVV10. RPBE, rev-vdW-DF2 and HSE06 are single points on the r²SCAN+rVV10 structures and lattice, and of those only rev-vdW-DF2 has dispersion. The cell keeps the untreated lattice, so a modified layer can be strained. Energies have no zero-point, thermal or spin–orbit terms, and none is a barrier. Each slab's energy had a search for lower electronic states, spin-polarised ones included (a lighter one in HSE06). Each gas is the lowest of a few shapes, in each functional's own lowest spin, which needn't be the measured ground state.", "starting_surface": "H₃₀N₅₄Si₃₆, over 132.4 Å². The slab was cut from the bulk crystal, with six planes of Si. Its lowest layers are held at the bulk's places, and their cut bonds are capped with H. Its top was annealed with the learned potential PET-MAD-S 1.6, and r²SCAN+rVV10 then chose among several forms.", "search": "Basin hopping with short anneals, on the learned potentials PET-MAD-XS and PET-MAD-S (1.6), which have no spin, tried 17,597 structures, with the added atoms on the surface, in its bonds and beneath it. The lowest structures at a neighbouring coverage (after a further search) and with other added elements were also tried here, first on a learned potential. The surface's own atoms could move, but none was added or lost. A structure didn't count if a molecule had come off (but for a hydride that hydrogen bonds hold), if two like added atoms had bonded, if one lay among the held atoms, or if it stood over 6 Å above the starting top. DFT calculated 16 of them and relaxed 10, with PET-MAD-S choosing the optimiser's steps. The lowest in this cell needn't be the real surface's form, nor one that it can reach.", "known_errors": "This surface's values haven't been checked against measurements. On elemental metals, r²SCAN+rVV10 overbound 14 measured adatoms by a mean 12% of their bonds (0.41 eV), and RPBE erred by 5%. Against nine measured enthalpies of reactions among main-group gases, the bare electronic energies were off by a mean 2% (0.16 eV) in r²SCAN+rVV10, 8% in RPBE, 5% in rev-vdW-DF2 and 2% in HSE06. Against four of tungsten's fluorides, which also lack spin–orbit coupling, r²SCAN+rVV10 overbound by a mean 7% (0.9 eV). Removal energies haven't been checked against measurements, and aren't etch rates. They can jump by several eV between coverages, with how well the hole heals. Of about 1,600 whose remaining atoms another calculation also reached, a fifth were over 10% lower with the rest in its lowest known form. RPBE's removal energies can be far below the others'. In one test each on Si, TiN and HfO₂, relaxing the slabs in RPBE at its own volume raised them by 1, 5 and 19% (up to 0.65 eV), which closed under a fifth of that difference. A second search, twice as hard and from another seed, ended over 0.05 eV a cell above or below the first in 3 of 78 plain overlayers, and in 33 of 76 rebuilt layers. Those 33 differed by a median 3% of the mean reaction energy (0.04 eV), and four by over 10%. On the same structures and one k-point, VASP differed from our DFT code by a mean 0.7% in both 173 reaction energies (0.01 eV) and 100 removal energies (0.03 eV).", "lowest_structure_in_r²SCAN+rVV10": "The added atoms lie on the surface, and break none of its back bonds. Still whole: 0 of the 6 HF. Formed, and still on the surface: 6 NH₃.", "reaction_energies_eV (negative is downhill)": [{"reaction": "HF(g) → HF(surface, split or whole)", "mean_from_the_starting_surface": {"r²SCAN+rVV10": -1.54, "RPBE": -1.23, "rev-vdW-DF2": -1.43, "HSE06": -1.34}, "methods_on_its_sign": "they agree", "mean_from_4_to_6_in_the_cell": {"r²SCAN+rVV10": -1.46, "RPBE": -1.19, "rev-vdW-DF2": -1.35, "HSE06": -1.27}}], "taking_off_an_atom": {"about": "The energy to take one atom of the surface into the gas, alone or with ligands from within 5 Å. PET-MAD-S ranked up to 12 unlike atoms that have enough within that reach, mostly with only their own and the nearest others, and DFT relaxed what the easiest of those left behind. That had no further search, so each value is an upper bound on its reaction's energy in this cell. A lone atom was taken from a modified site. Bonds and moves are net changes, since a like atom can drop into the hole. Only these products were tried.", "from_this_surface": [{"leaves_as": "NH₃(g)", "its_unpaired_electrons_in_r²SCAN+rVV10": 0, "energy_eV": {"r²SCAN+rVV10": 0.52, "RPBE": 0.13, "rev-vdW-DF2": 0.48, "HSE06": 0.32}, "methods_on_the_sign": "they agree", "its_ligands": "It had 3 of its 3 ligands already.", "atoms_tried": 6, "largest_move_of_the_rest_Å": 0.97}]}, "the_modified_layer": {"about": "All in r²SCAN+rVV10, as means over each group. For the surface's own atoms, two numbers are the values before and after the modification. Bonds are judged by distance. A back bond joins two of the starting surface's atoms, other than H and terminal groups, and counts as broken once it's 25% longer or another atom has gone into it. ICOHP (more negative for a stronger covalent bond, and not a bond energy) and the bond order ICOBI come from our DFT code's own, still provisional projection, and compare only between bonds of the same elements. Bader's charges are left out where their basins are in doubt. Löwdin's depend on the projection, and show only trends.", "added_atoms": [{"atoms": "6 F, bonded to 1 Si", "height_over_those_Å": 1.59, "Bader_charge_e": -0.88, "Löwdin_charge_e": -0.49, "F–Si": {"length_Å": 1.603, "ICOHP_eV": -8.51, "ICOBI": 0.62}}, {"atoms": "6 H, bonded to 1 N", "height_over_those_Å": -0.14, "Bader_charge_e": 0.41, "Löwdin_charge_e": 0.31, "H–N": {"length_Å": 1.021, "ICOHP_eV": -9.2, "ICOBI": 0.86}}], "lowest_and_highest_added_atom_over_the_starting_top_Å": [-0.7, 0.01], "mean_distance_to_the_nearest_like_added_atom_Å": {"F": 2.88, "H": 2.96}, "the_surface's_atoms": [{"atoms": "6 N, bonded to 1 H of the added atoms", "rise_Å": 0.65, "Bader_charge_e": [-1.57, -1.12], "change_of_Löwdin_charge_e": 0.1}, {"atoms": "6 Si, bonded to 1 F of the added atoms", "rise_Å": -0.06, "Bader_charge_e": [3.21, 3.26], "change_of_Löwdin_charge_e": 0.13, "back_bonds_an_atom": {"before": 3.0, "kept": 3.0}, "kept_back_bonds": {"to": "N", "length_Å": [1.733, 1.715], "ICOHP_eV": [-8.15, -8.48], "ICOBI": [0.793, 0.821]}}], "broken_back_bonds_in_the_cell": 0, "held_by_hydrogen_bonds_alone": {"NH₃": 6}}, "levels_eV": {"about": "The edges are the highest filled and lowest empty levels on the mesh, from the vacuum over the top face. The whole slab's are often states of its untreated back, so the upper half's take only levels with a third or more of their weight above about the starting slab's middle, and can jump by 1 eV or more as a level crosses that share. They are a thin slab's, which may be surface states, and aren't the bulk's ionisation energy or electron affinity.", "edges": {"r²SCAN+rVV10": {"before": {"whole_slab": [-4.79, -0.71], "upper_half": [-4.79, -0.71]}, "after": {"whole_slab": [-4.75, -0.54], "upper_half": [-4.75, -0.54]}}, "HSE06": {"before": {"whole_slab": [-5.43, -0.76], "upper_half": [-5.43, -0.76]}, "after": {"whole_slab": [-5.46, -0.66], "upper_half": [-5.46, -0.66]}}}, "rise_of_the_vacuum_level_over_the_held_atoms'_potential": {"r²SCAN+rVV10": 0.28, "RPBE": 0.27, "rev-vdW-DF2": 0.24, "HSE06": 0.34}}, "other_structures": {"others_that_r²SCAN+rVV10_relaxed_to_within_0.01_to_0.2_eV_a_cell": 5, "some_with_other_sites_or_bonds (which needn't be the next lowest)": [{"r²SCAN+rVV10_energy_above_this_one_eV_a_cell": 0.69, "added_atoms": "6 F bonded to 1 Si; 6 H bonded to 1 N. Broken bonds of the surface's own: 1."}]}, "structure": {"about": "Relaxed in r²SCAN+rVV10, in Cartesian Å, and without its 60 deepest atoms.", "cell": [[11.558, 0.0, 0.0], [-1.572, 11.451, 0.0], [0.0, 0.0, 29.0]], "added": ["H 0.91 3.86 11.09", "H 8.10 7.67 11.09", "H 5.29 0.04 11.08", "H 10.70 6.26 11.04", "H 6.32 10.08 11.04", "H 3.52 2.45 11.04", "F 3.43 7.19 10.39", "F 7.80 3.37 10.39", "F -0.95 11.01 10.39", "F 9.97 1.47 10.38", "F 1.22 9.11 10.38", "F 5.59 5.29 10.38"], "others": ["H 5.74 11.06 12.20", "H 10.12 7.24 12.20", "H 2.94 3.43 12.20", "H -0.12 4.45 12.19", "H 7.07 8.27 12.19", "H 4.26 0.64 12.19", "N -0.04 4.19 11.21", "N 7.14 8.00 11.21", "N 4.33 0.37 11.21", "N 5.88 10.99 11.20", "N 10.25 7.17 11.20", "N 3.07 3.35 11.20", "H 6.53 7.20 11.10", "H 10.90 3.38 11.10", "H 2.15 11.02 11.10", "H 8.14 0.24 10.96", "H 3.76 4.06 10.96", "H -0.61 7.87 10.96", "H 7.02 8.83 9.29", "H -0.16 5.01 9.29", "H 4.21 1.19 9.29", "H 9.24 6.98 9.28", "H 2.06 3.16 9.28", "H 4.86 10.79 9.28", "Si 3.52 7.32 8.80", "Si 7.89 3.50 8.80", "Si -0.86 11.14 8.80", "Si 1.33 9.23 8.78", "Si 5.70 5.41 8.78", "Si 10.08 1.59 8.78", "N 2.96 8.89 8.38", "N 7.34 5.07 8.38", "N 0.16 1.26 8.38", "N 5.15 6.98 8.37", "N 0.77 10.80 8.37", "N 9.52 3.16 8.37", "N 4.15 1.44 8.30", "N 6.96 9.07 8.30", "N -0.22 5.26 8.30", "N 4.77 10.99 8.29", "N 9.15 7.17 8.29", "N 1.97 3.35 8.29", "N 4.65 4.22 8.14", "N 6.84 2.32 8.14", "N 9.03 0.41 8.14", "N 0.27 8.04 8.14", "N 2.46 6.14 8.14", "N 9.65 9.95 8.14", "Si 5.19 2.63 7.68", "Si 7.99 10.27 7.68", "Si 0.81 6.45 7.68", "Si 7.38 0.73 7.67", "Si 10.18 8.37 7.67", "Si 3.00 4.55 7.67", "Si 3.87 9.93 7.31", "Si 8.25 6.11 7.31", "Si 1.07 2.29 7.31", "Si 3.26 0.39 7.31", "Si 6.06 8.02 7.31", "Si 10.44 4.20 7.31"]}, "run_times": ["r²SCAN+rVV10 relaxation of the starting surface in our DFT code, with other functionals' single points (120 atoms): 302 s on 16 vCPUs (AMD EPYC).", "r²SCAN+rVV10 relaxations of a gas in our DFT code, with other functionals' single points, 2 runs (2 to 4 atoms): 56 to 1,851 s each on 8 vCPUs (AMD EPYC).", "relaxations with the treatment undone, on the learned potential PET-MAD-S (1.6): 32 s on 16 vCPUs (AMD EPYC 9755).", "HSE06 single points in our DFT code, from r²SCAN+rVV10's states (120 atoms): 30 s on one H100.", "basin hopping on the learned potentials PET-MAD-XS and PET-MAD-S (1.6), 4 runs (132 atoms): 2,739 to 4,158 s each on 16 vCPUs (AMD EPYC, Intel Xeon).", "r²SCAN+rVV10 relaxations of a coverage's candidates in our DFT code, with other functionals' single points (132 atoms): 1,980 s on 16 vCPUs (AMD EPYC).", "relaxations with a learned potential, and not DFT, 2 runs (132 atoms): 2 to 7 s each on one shared H100.", "r²SCAN+rVV10 relaxations of the surfaces that products leave behind, in our DFT code, with other functionals' single points (128 atoms): 672 s on 16 vCPUs (AMD EPYC).", "HSE06 single points in our DFT code, from r²SCAN+rVV10's states (132 atoms): 1,913 s on 32 vCPUs (AMD EPYC)."]}